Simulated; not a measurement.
{"formula": "CdZn4S5", "space_group": "P3m1", "property": "Seebeck coefficient against doping and temperature", "of": {"carriers": "electrons"}, "method": {"name": "Boltzmann equation at a constant relaxation time, on HSE06's bands with spin–orbit coupling, as our own script fitted them to its levels and r²SCAN's", "program": "The DFT code and BoltzTraP2 26.3.1", "known_error": "In our only tests with gaps over 1 eV in r²SCAN, on three oxides and TiCoSb, whose gaps reach 2.2 eV, it fell short of all 14 measured coefficients, typically by a third. Our checks add no k-points between the lines that a note describes, so a value can occasionally be off by several times what they show, above all where many bands cross near an edge, as in a supercell."}, "notes": ["Each mass is that of one parabolic band with as many electrons and the same conductivity or Seebeck coefficient.", "While one sign of carrier conducts, the coefficient depends on how the relaxation time changes with energy, and not on its length. The second set of values has scattering in proportion to the density of states, which in doped crystals missed measurements by more, nearly always falling short, and sometimes had the wrong sign.", "The highest power factor is sought among the dopings of 10¹⁷ to 10²¹ per cm³ that give the coefficient the carriers' own sign, and leave the Fermi level within 0.5 eV of the gap.", "Doping only moves the Fermi level in the static crystal's bands, which is crude at 10²¹ per cm³. Phonon drag and polarons are left out, and whether the crystal can be so doped or so heated isn't calculated.", "The remaining notes are on the crystal's structure and ground state.", "The gap in r²SCAN is typically 20 to 30% too narrow, by our tests."], "caution": "Some of these results are doubtful; see the notes after them.", "structure": {"cell": {"a": 3.864, "c": 31.972}, "sites": [["Cd", "1a", 0, 0, 0], ["Cd", "1a", 0, 0, 0.2094], ["Zn", "1a", 0, 0, 0.4092], ["Zn", "1a", 0, 0, 0.6029], ["Zn", "1a", 0, 0, 0.7966], ["Zn", "1b", "1/3", "2/3", 0.1027], ["Zn", "1b", "1/3", "2/3", 0.3123], ["Zn", "1b", "1/3", "2/3", 0.506], ["Zn", "1b", "1/3", "2/3", 0.6998], ["Zn", "1b", "1/3", "2/3", 0.8932], ["S", "1a", 0, 0, 0.0791], ["S", "1a", 0, 0, 0.2885], ["S", "1a", 0, 0, 0.4822], ["S", "1a", 0, 0, 0.676], ["S", "1a", 0, 0, 0.8697], ["S", "1b", "1/3", "2/3", 0.1754], ["S", "1b", "1/3", "2/3", 0.3854], ["S", "1b", "1/3", "2/3", 0.5791], ["S", "1b", "1/3", "2/3", 0.7728], ["S", "1b", "1/3", "2/3", 0.9659]], "relaxed_in": "r²SCAN", "starting_structure": "a calculated one from the Materials Project"}, "values": {"net_doping_per_cm3": [1e+18, 1e+19, 1e+20, 1e+21], "seebeck_coefficient_microvolt_per_K": {"300 K": [-316, -135, -22, null], "600 K": [-393, -200, -46, null], "900 K": [-435, -240, -72, null]}, "seebeck_coefficient_with_scattering_by_density_of_states_microvolt_per_K": {"300 K": [-271, -107, -15, null], "600 K": [-363, -176, -30, null], "900 K": [-410, -216, -46, null]}, "seebeck_coefficient_by_axis_microvolt_per_K": {"a": {"300 K": [-326, -144, -22, null], "600 K": [-402, -207, -46, null], "900 K": [-442, -245, -71, null]}, "c": {"300 K": [-265, -71, 21, null], "600 K": [-320, -121, -19, null], "900 K": [-359, -162, -127, null]}}, "conductivity_over_relaxation_time_1e18_per_ohm_m_s": {"300 K": [0.096, 0.88, 6.2, null], "600 K": [0.083, 0.8, 6.1, null], "900 K": [0.076, 0.74, 5.9, null]}, "conductivity_over_relaxation_time_by_axis_1e18_per_ohm_m_s": {"a": {"300 K": [0.12, 1.1, 9.1, null], "600 K": [0.11, 1.1, 8.9, null], "900 K": [0.11, 1.0, 8.7, null]}, "c": {"300 K": [0.051, 0.33, 0.27, null], "600 K": [0.027, 0.21, 0.31, null], "900 K": [0.018, 0.15, 0.43, null]}}, "fermi_level_above_the_conduction_band_bottom_eV": {"300 K": [-0.03, 0.05, 0.31, null], "600 K": [-0.12, 0.02, 0.31, null], "900 K": [-0.22, -0.03, 0.3, null]}, "conductivity_mass_in_electron_masses": {"300 K": [0.29, 0.32, 0.46, null], "600 K": [0.34, 0.35, 0.46, null], "900 K": [0.37, 0.38, 0.47, null]}, "seebeck_mass_in_electron_masses": {"300 K": [0.25, 0.24, 0.16, null], "600 K": [0.23, 0.22, 0.17, null], "900 K": [0.21, 0.21, 0.18, null]}, "highest_power_factor_over_relaxation_time_1e10_W_per_m_K2_s": {"300 K": 1.6, "600 K": 3.3, "900 K": 4.8}, "doping_at_that_power_factor_per_cm3": {"300 K": 7e+18, "600 K": 2e+19, "900 K": 2e+19}, "seebeck_coefficient_at_that_power_factor_microvolt_per_K": {"300 K": -157, "600 K": -166, "900 K": -171}, "gap_of_these_bands_eV": 2.54}, "ground_state": {"method": "r²SCAN", "program": "dft", "energy_above_hull_meV_per_atom": 23, "magnetic_order": "none"}, "notes_on_the_results": {"notes": ["The bands are r²SCAN's, corrected by a fit to HSE06's own levels at 35 k-points. Near the edges the fit misses a point that is left out of it by about 1 meV, on average.", "The bands have a gap of 2.54 eV, against a gap of 1.95 eV in r²SCAN with spin–orbit coupling.", "The sums count the calculated bands' states within 1.2 eV of the band edges, with BoltzTraP2's limit on the Fermi function's argument (fd._FD_XMAX) set to 60. For the second set, our script finds the mean squared velocity at each energy in bins of 0.005 meV, on up to eight randomly shifted k-meshes.", "BoltzTraP2 interpolated the bands from 239 k-points that symmetry leaves distinct, and misses further points near the edges by about 1 meV. The crystal's lattice planes lie up to 32.0 Å apart, so each k-point near a band edge was put on a line of 16 across the zone, at right angles to those planes. As a check, the sums were repeated with lines of half as many, and with a Fourier series that is smoother from one line to the next, each time with other random shifts. That changes the given tables of Seebeck coefficients and conductivities by 1% or less, with a coefficient's size taken as at least 86 μV/K and at most 500.", "A null Seebeck coefficient at one doping is where the Fermi level would lie over 0.5 eV beyond the gap, which wasn't calculated.", "The values without an axis are for grains of all orientations side by side. It can conduct under 5% as well along c as it does at best, so the coefficient there is of little use."]}, "run_times": {"this_property": ["r²SCAN+SOC single point with band energies, 4 runs (20 atoms, 36 k-points): from 18 s (bands at 5 k-points) to 46 s (bands at 34 k-points) on 16 vCPUs (AMD EPYC), summing to 2.0 min.", "Gaussian-process model of a hybrid's correction to the bands, 3 runs: 1 to 2 s each on 4 vCPUs (AMD EPYC), summing to 5 s.", "HSE06+SOC single point with band energies, 5 runs (20 atoms, 25 k-points, bands at 6 k-points, light settings): 3.6 to 4.5 min each on 32 vCPUs (AMD EPYC), summing to 20 min.", "r²SCAN+SOC single point with band energies, 3 runs (20 atoms, 36 k-points): from 2.5 min (bands at 67 k-points) to 5.1 min (bands at 68 k-points) on 16 vCPUs (Intel Xeon), summing to 11 min.", "BoltzTraP2, band interpolation and Boltzmann transport, 3 runs (20 atoms, 44 bands): from 38 s (127 irreducible k-points) to 3.2 min (239 irreducible k-points) on 4 vCPUs (AMD EPYC), summing to 6.5 min.", "Together these used 15 vCPU-hours."]}}